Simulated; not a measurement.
{"formula": "Zr2Ru5SiB2", "space_group": "P4/mbm", "property": "optical response and colour of a metal", "method": {"name": "r²SCAN", "program": "dft", "known_error": "In our tests on 21 metals, its reflectance near 633 nm missed the measured one by 4 percentage points in the median, but by 19 to 28 in copper, TiN and AuAl₂, and in an earlier test by 38 in VN."}, "notes": ["The spectrum is that of independent particles, without local fields or spin–orbit coupling. The free electrons' damping isn't calculated, but taken as 0.1 eV. The transitions between bands are smeared by 0.1 eV, and their lifetimes, which would smooth peaks and dips, are left out.", "A reflectance is a flat surface's at normal incidence, and the colour is that of its mirror reflection in daylight. They and ε are means over polarisations. The film is free-standing and has that mean ε, and the sunlight is AM1.5G. The sphere is far smaller than the wavelength, and a value for a range is a mean over photon energy.", "The lowest plasmon is taken as the first energy at which ε₁ rises through zero with an ε₂ under 2, or under 5 if that zero is sharp. The strongest peak of energy loss can lie far higher. Over 8 eV ε₁ often grazes zero, so the plasmon can be many eV wide, and another zero could have counted. Its energy hasn't been tested against measurement."], "values": {"unscreened_plasma_energy_of_free_electrons_eV": 3.4, "least_unscreened_plasma_energy_over_polarisations_eV": 2.27, "polarisation_of_plasmon_and_onset": "along c", "lowest_plasmon_eV": 22.63, "interband_onset_eV": null, "reflectance_percent": {"450 nm": 49, "550 nm": 48, "633 nm": 49, "650 nm": 50}, "permittivity_at_633_nm": {"ε1": 14, "ε2": 21}, "interband_ε2": {"0.5 eV": 35, "0.75 eV": 24, "1 eV": 20, "1.25 eV": 12, "1.5 eV": 14, "2 eV": 21, "3 eV": 21, "5 eV": 13}, "colour_CIELAB": {"L*": 75, "a*": 0, "b*": 0, "C*": 1}, "sunlight_absorbed_by_an_opaque_piece_percent": 50, "daylight_through_a_10_nm_film_percent": 21, "width_of_hyperbolic_range_eV": 0.0, "absorption_of_a_small_sphere_in_water_um2_per_um3": {"400 to 700 nm": 7.8, "700 to 1350 nm": 4.6}, "mean_interband_ε2_from_800_to_2500_nm": 20}, "structure": {"cell": {"a": 9.274, "c": 3.034}, "sites": [["Zr", "4g", 0.1754, 0.6754, 0], ["Ru", "2c", 0, 0.5, 0.5], ["Ru", "8j", 0.0688, 0.2115, 0.5], ["Si", "2a", 0, 0, 0], ["B", "4g", 0.3759, 0.8759, 0]], "relaxed_in": "r²SCAN", "starting_structure": "a calculated one from the Alexandria database"}, "ground_state": {"method": "r²SCAN", "program": "dft", "energy_above_hull_meV_per_atom": 0, "magnetic_order": "none"}, "notes_on_the_results": {"notes": ["The free electrons' plasma energy is 3.40 eV (2.3 across c and 4.9 along c). The plasmon is given for light polarised along c, where the crystal conducts best. That polarisation's ε₁ first rises through zero at 1.00 eV, but with an ε₂ of 10 that is too damped to count as a plasmon. The lowest zero that is sharp, or has little loss, is the plasmon at 22.63 eV.", "Up to 8 eV, the mean ε₂ of the transitions between bands has a local peak of 24 at 3.6 eV. For light polarised along c, the ε₂ of the transitions between bands is already over 1 at 0.3 eV, the lowest energy that is looked at, so no onset is given. A clear window, in which it stays under 1 just above the plasmon, is looked for only where the plasmon lies under 5 eV.", "At 633 nm, by axis, ε is 15 + 25i across c and 12 + 14i along c. Depending on the polarisation, it reflects 53% across c and 43% along c, a contrast of 10 points.", "Between 0.5 and 5 eV, a small sphere of it in water absorbs with its most prominent peak at 1.13 eV, where its cross-section for each volume is 5.8 μm² per μm³ and ε is 4.9 + 12i for the polarisation that absorbs most. By 5 eV that cross-section has risen further, to 39. The sphere's plasmon needs ε₁ near −3.5 and a small ε₂.", "From 0.40 eV to 0.99 eV, ε₁ is negative for one polarisation and positive for another, and that is the widest of several such stretches. But to count as hyperbolic it has to be larger in size than ε₂ in both, and no such range is 0.05 eV wide. Within that stretch it comes nearest at 0.92 eV, where ε is 9.0 + 28i across c and −5.1 + 10i along c."]}, "run_times": {"this_property": ["r²SCAN single point with independent-particle optics (20 atoms, 224 k-points, 112-point k-mesh for the optics, 268 bands, k·p interpolation between the k-points): 4.8 min on 4 vCPUs (AMD EPYC)."]}}